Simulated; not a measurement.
{"formula": "Zn2TeSe", "space_group": "Cm", "property": "large polarons", "method": {"name": "r²SCAN+rVV10, by Fröhlich's model and Feynman's solution of it, from the band masses, the Born charges and the vibrations at Γ, with the response to a field in r²SCAN", "program": "dft", "known_error": "In our tests on six simple semiconductors and halides, the electrons' coupling lay within 20% of the value that follows from measurements in five (listed by Devreese, arXiv:cond-mat/0004497) and was half of it in CuCl (whose measured phonon we took from memory), and holes, edges of d or f bands and compounds of Pb, Bi or Po weren't tested."}, "notes": ["Spin–orbit coupling is left out. Where an edge is made of the levels of Te or Se, other than s levels, it can change that carrier's mass severalfold, and the other values change with the mass.", "Masses are in electron masses, at the polar phonons' energy from each band edge, and α is the Fröhlich coupling. The model leaves out short-range forces, which can trap a carrier whatever its α.", "The remaining notes are on the crystal's structure and ground state.", "The gap in r²SCAN+rVV10 is typically 20 to 30% too narrow, by our tests.", "With spin–orbit coupling a gap in r²SCAN+rVV10 is usually too narrow, so it needn't be nearer the real one than the gap without."], "values": {"electron_frohlich_coupling": 0.297, "electron_polaron_binding_meV": 8.4, "electron_polaron_mass_m_e": 0.13, "hole_frohlich_coupling": 0.584, "hole_polaron_binding_meV": 17, "hole_polaron_mass_m_e": 0.39, "mean_longitudinal_polar_phonon_meV": 28}, "structure": {"cell": {"a": 13.736, "b": 4.154, "c": 7.17, "beta": 100.22}, "sites": [["Zn", "2a", 0, 0, 0], ["Zn", "2a", 0.2363, 0, 0.7482], ["Zn", "2a", 0.4827, 0, 0.4668], ["Zn", "2a", 0.7463, 0, 0.2215], ["Te", "2a", 0.4301, 0, 0.8009], ["Te", "2a", 0.6761, 0, 0.54], ["Se", "2a", 0.1819, 0, 0.0543], ["Se", "2a", 0.9276, 0, 0.2906]], "relaxed_in": "r²SCAN+rVV10", "starting_structure": "a calculated one from the Alexandria database"}, "ground_state": {"method": "r²SCAN+rVV10", "program": "dft", "energy_above_hull_meV_per_atom": 18, "magnetic_order": "none"}, "notes_on_the_results": {"notes": ["ε∞ is 7.19 and ε₀ is 10.0, and 1/ε∞ − 1/ε₀, as a mean over directions, is 0.0391. The longitudinal polar modes that screen most lie at about 28 meV.", "Electrons, at Γ: the conductivity mass is 0.12, and α uses ⟨√m⟩² = 0.12. Summed over the polar modes, α is 0.30, and with a mean phonon of 28 meV the length √(ħ/2mω) is 33.5 Å. The polaron is bound by 8.4 meV, and its mass is 0.13.", "Holes, at Γ: the conductivity mass is 0.33, and α uses ⟨√m⟩² = 0.47. Summed over the polar modes, α is 0.58, and with a mean phonon of 28 meV the length √(ħ/2mω) is 17.0 Å. The polaron is bound by 16.7 meV, and its mass is 0.39. With the band's anisotropy, the coupling adds to the polaron's mass, to first order, as α = 0.91 would in a round band. By direction and band, the masses run from about 0.10 to 4.5 or more, so one mass stands for them only roughly.", "Each band within 0.12 eV of an edge is calculated out to 0.4 Å⁻¹ from it, and interpolated smoothly between the calculated directions. The conductivity mass is from the carriers' mean squared speed in those bands, by Boltzmann's weights. Their kT is set to two fifths of the phonons' energy, so that a parabolic band's current would be carried at that energy.", "For the coupling and the range of masses, a band is taken as a parabola in each direction, which understates α and the polaron's mass where it flattens further out. Where it doesn't reach the phonons' energy, the parabola is fitted where it comes nearest to that, and is rough. In the coupling, a split-off band counts by its Boltzmann factor at 300 K, or is left out if it's over 0.04 eV away and flat in some direction. A polaron's mass is the conductivity mass times the factor that Feynman's whole solution gives for the ellipsoid that best fits its band."]}, "run_times": {"this_property": ["r²SCAN+rVV10 finite-difference Γ-point phonons with their ground state (8 atoms, 80 k-points): 89 s on 16 vCPUs (AMD EPYC).", "r²SCAN DFPT permittivity and Born charges with their ground state (8 atoms, 80 k-points, 480-point k-mesh for the density and further k-points of its own for the field's response): 91 s on 16 vCPUs (AMD EPYC).", "r²SCAN+rVV10 single point with band energies (8 atoms, 60 k-points, bands at 105 k-points): 8 s on 16 vCPUs (AMD EPYC).", "r²SCAN+rVV10 single point with band energies (8 atoms, 60 k-points, bands at 169 k-points): 38 s on 4 vCPUs (Intel Xeon).", "Together these used 53 vCPU-minutes."]}}